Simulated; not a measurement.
{"formula": "CsSb(PO4)2", "space_group": "P-3", "property": "point defect", "of": {"defect": "Fe on Sb's site"}, "method": {"name": "r²SCAN supercell at one k-point, searched from several starting structures in PBEsol, corrected for its size, and set against HSE06's band edges", "program": "VASP 6.6.1, with our DFT code for the band edges and the permittivity, and pydefect 0.10.1 for the correction", "known_error": "Twenty-nine levels of Ti to Cu, nearly all in tetrahedral semiconductors, were 0.2 eV from measured ones on average, but both in gaps of over 3.5 eV were 0.8 too high; formation energies were 0.5 eV off for Schottky and Frenkel pairs, nearly all in halides, and a like calculation of neutral oxygen vacancies was 0.8 eV off."}, "notes": ["Charges from +3 to −4 were calculated, in a supercell of 48 atoms whose images lie 9.7 Å apart. There, at one mean-value k-point, away from Γ, VASP relaxed 36 defect structures with PBEsol, and then, with r²SCAN, the best at each charge that the defect held. A relaxation stops, often at its first step in the second functional, once it is predicted to gain under 4 meV more in the first or 8 meV in the second, and that gain is counted. One that runs out of steps may have up to 50 meV left. The size correction (after Kumagai and Oba) uses a static permittivity of 6.0 to 6.7 by axis.", "Only the nearest neighbours are listed, so longer bonds may be left out.", "The remaining notes are on the crystal's structure and ground state.", "The gap in r²SCAN is typically 20 to 30% too narrow, by our tests."], "caution": "Some of these results are doubtful; see the notes after them.", "values": {"stable_charges": null, "transition_levels": null}, "structure": {"cell": {"a": 4.851, "c": 9.269}, "sites": [["Cs", "1a", 0, 0, 0], ["Sb", "1b", 0, 0, 0.5], ["P", "2d", "1/3", "2/3", 0.3123], ["O", "2d", "1/3", "2/3", 0.1528], ["O", "6g", 0.0551, 0.3498, 0.3745]], "relaxed_in": "r²SCAN", "starting_structure": "a measured one from the Crystallography Open Database"}, "ground_state": {"method": "r²SCAN", "program": "our DFT code", "energy_above_hull_meV_per_atom": 0, "magnetic_order": "none"}, "notes_on_the_results": {"notes": ["The band edges are HSE06's, by our DFT code, 5.2 eV apart. Aligned by the mean electrostatic potential, HSE06's valence-band top lies 0.84 eV below r²SCAN's, and its conduction-band bottom 0.40 eV above r²SCAN's, whose gap is 4.00 eV with the supercell's settings. These values leave out spin–orbit coupling, which hardly changes the ground state's gap. Unless it is said below, a deep level stays put while those edges move, so its depth changes by that edge's shift.", "The defect's levels aren't settled, since at a charge of −4 the whole cell rearranged. Started from the same rearrangement, the perfect supercell gains nothing that matters in PBEsol, so the rearrangement is the defect's own, and reaches too far for this cell.", "The study goes on without counting those runs of the defect, so none of the numbers below is settled. That leaves no calculated state at a charge of −4, though one there may be stable. It may lie far lower, so any formation energy below may be far too high, and any charge beyond those that were calculated is a guess. As the Fermi level rises through the gap, the defect's charge goes from +1 to 0, then −1, then −2. (+1/0) lies 0.69 eV above the valence-band top and 4.55 eV below the conduction-band bottom. (0/−1) lies 2.02 eV above the valence-band top and 3.22 eV below the conduction-band bottom. (−1/−2) lies 2.70 eV above the valence-band top and 2.54 eV below the conduction-band bottom.", "At a charge of −2, with five unpaired electrons and 87% of the atoms' spin on one Fe, it has 6 O at 1.99 Å, where Sb had 6 O at 1.96 Å. At a charge of −1, with four unpaired electrons and 88% of the atoms' spin on one Fe, it has 6 O at 1.87 to 2.01 Å, where Sb had 6 O at 1.96 Å. At a charge of 0, with three unpaired electrons and 87% of the atoms' spin on one Fe, it has 6 O at 1.85 Å, where Sb had 6 O at 1.96 Å. At a charge of +1, with four unpaired electrons and 62% of the atoms' spin on one Fe, it has 6 O at 1.85 Å, where Sb had 6 O at 1.96 Å.", "Formation energy, not settled: 2.38 eV with the Fermi level in mid-gap (2.29 eV at the valence-band top and −2.78 eV at the conduction-band bottom), under the conditions of growth that favour the defect most, with chemical potentials, counted from the elements at 0 K, of −3.65 eV for Fe and −3.40 eV for Sb, in equilibrium with O₂ gas at 1000 K and 1 bar and solid CsFeP₂O₇ from the Materials Project. Where the energy is below zero, the defect would form until it had moved the Fermi level.", "At a charge of −2 the defect can capture a hole from the valence-band top, which frees 2.70 eV. Its luminescence isn't settled, since its levels aren't, so these numbers are only for information. The atoms then move, by 3.6 amu^½ Å in mass-weighted distance, and give 0.73 eV to phonons, so the emission peaks at 1.97 eV. Of that relaxation, 0.48 eV is the correction for the cell's size, mostly for the ions' polarisation beyond it. The motion and its forces are only those within the cell. By the forces that set off that motion, the phonons' mean energy is 80 meV, and so the Huang–Rhys factor is 9.1. That makes the band 0.57 eV wide at half its height in the cold, and 0.60 eV at 300 K. The two states' parabolas cross 1.3 eV up, which is the classical barrier to capture without light. Any error in HSE06's gap passes into these energies.", "At a charge of −4 at least one starting structure didn't settle, or rearranged the whole cell, and is left out. Where Fe has a partly filled d or f shell, its levels are less sure, since r²SCAN misplaces such a shell. The spin isn't settled, since with two unpaired electrons the charge of +1 lies only about 0.07 eV higher than with four. At a charge of +3 a state with two unpaired electrons lay lowest in PBEsol, but had some of its charge in a band. So the one that was kept, with no unpaired electrons, may be an excited state, and that charge more stable than it seems.", "These further numbers aren't settled. A state at a charge of −4 isn't counted, since the whole cell rearranged. If it is counted, then by r²SCAN's own states, at +3, +1, 0, −1, −2, −3 and −4, the uncounted state at a charge of −4 misses being stable by 1.62 eV."]}, "run_times": {"this_property": ["Our DFT code, r²SCAN single point (12 atoms, 75 k-points): 6 s on 4 vCPUs (AMD EPYC).", "Our DFT code, HSE06 single point with band energies (12 atoms, 32 k-points, bands at 1 k-point): 22 s on 16 vCPUs (AMD EPYC).", "Our DFT code, r²SCAN single point with band energies (12 atoms, 144 k-points, bands at 4 k-points): 9 s on 4 vCPUs (AMD EPYC).", "Our DFT code, r²SCAN DFPT Γ-point phonons, permittivity and Born charges with their ground state (12 atoms, 75 k-points, further k-points of its own for the field's response): 21 s on 16 vCPUs (AMD EPYC).", "pydefect, finite-size charge corrections, 42 runs: 2 to 3 s each on 4 vCPUs (AMD EPYC), summing to 1.7 min.", "Its runs, timed or not, include those on the perfect crystal, and any on an element, but not those behind its hull of competing phases."]}}